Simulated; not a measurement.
{"formula": "RbNa3Ca4Br12", "space_group": "Im-3", "property": "relaxed structure and formation energy", "method": {"name": "r²SCAN+rVV10", "program": "dft"}, "notes": ["A learned potential took the relaxation's first steps, and DFT finished it. No distortion of lower symmetry was looked for, except any that an order of spins or orbitals brings, so the crystal may be unstable against one.", "The hull is built from a list of measured and predicted phases of these elements, in the same method. Most of those were relaxed by a learned potential and then loosely by DFT, which in a few left the potential's cell as it was.", "The formation energy is relative to bcc Rb, bcc Na, fcc Ca and solid Br₂.", "Our list of phases has no other structure of this formula, so none was compared.", "The gap of a halide in r²SCAN+rVV10 is typically 25 to 35% too narrow, by our tests."], "structure": {"cell": {"a": 10.807}, "sites": [["Rb", "2a", 0, 0, 0], ["Na", "6b", 0, 0.5, 0.5], ["Ca", "8c", 0.25, 0.25, 0.25], ["Br", "24g", 0, 0.1819, 0.3043]], "relaxed_in": "r²SCAN+rVV10", "before_relaxation": {"source": "a calculated one from the Alexandria database", "space_group": "Im-3", "cell": {"a": 10.991}, "sites": [["Rb", "2a", 0, 0, 0], ["Na", "6b", 0, 0.5, 0.5], ["Ca", "8c", 0.25, 0.25, 0.25], ["Br", "24g", 0, 0.1823, 0.304]]}}, "values": {"formation_energy_eV_per_atom": -2.103, "energy_above_hull_meV_per_atom": 27, "cohesive_energy_eV_per_atom": 3.65, "band_gap_eV": 5.1, "gap_is_direct": false, "least_direct_gap_eV": 5.13, "density_g_per_cm3": 3.35, "volume_Å3_per_atom": 31.56, "magnetic_order": "none", "dimensions_of_bonding": 3, "is_polar": false, "nearest_neighbours_Å": {"Ca–Br": 2.86, "Na–Br": 2.89, "Rb–Br": 3.83}, "neighbours": {"Rb": "12 Br at 3.83 Å [RbBr₁₂ icosahedron]", "Na": "4 Br at 2.89 Å [NaBr₄ square, angles 86 to 94°]", "Ca": "6 Br at 2.86 Å [CaBr₆ octahedron]", "Br": "2 Ca at 2.86 Å, 1 Na at 2.89 Å and 1 Rb at 3.83 Å"}, "lowest_mixture_of_other_formulas": [{"formula": "CaBr2", "space_group": "R-3m", "share_of_atoms": 0.45, "formation_energy_eV_per_atom": -2.298, "structure_is_from": "Alexandria"}, {"formula": "NaBr", "space_group": "Fm-3m", "share_of_atoms": 0.3, "formation_energy_eV_per_atom": -1.8, "structure_is_from": "the Materials Project"}, {"formula": "RbCaBr3", "space_group": "Cmcm", "share_of_atoms": 0.25, "formation_energy_eV_per_atom": -2.219, "structure_is_by_analogy": true}], "energy_above_that_mixture_meV_per_atom": 27}, "notes_on_the_results": {"notes": ["Through its 4 Br, Na shares corners with 8 Ca. Through its 6 Br, Ca shares corners with 6 Na and 6 Ca (Ca–Br–Ca 142°). That count leaves out Rb.", "The CaBr₂ in the mixture lies 7 meV per atom below a measured form, which is in space group Pnnm (COD 4031227).", "No moments survive from a start with parallel spins.", "The band gap is indirect, from H to Γ. The least direct gap lies at Γ."], "on_the_method": {"known_error": "On compounds with a large volume per atom in our tests, it missed measured formation enthalpies by 0.06 eV per atom and volumes by 1.7% on average. Its competing phases and elements may have used any of our builds. Put on one zero, their energies agreed within 0.13 meV per atom in nine of ten, but about one magnetic run in fifty ended in another state."}}, "run_times": {"relaxation_and_ground_state": ["The learned potential PET-MAD, first guess at the structure, which DFT may not use (20 atoms): 17 s on 4 vCPUs (Intel Xeon).", "r²SCAN+rVV10 single point, 2 runs (20 atoms): 8 s (4×4×4 k-mesh) and 15 s (3×3×3 k-mesh, spin-polarised) on 4 vCPUs (AMD EPYC).", "r²SCAN+rVV10 relaxation (20 atoms, 3×3×3 k-mesh, 5 steps): 11 s on 16 vCPUs (AMD EPYC).", "r²SCAN+rVV10 single point with band energies, 2 runs (20 atoms, 3×3×3 k-mesh): 9 s (bands at 14 k-points) and 18 s (bands at 25 k-points) on 16 vCPUs (Intel Xeon).", "Together these used 13 vCPU-minutes."]}}